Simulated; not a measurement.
{"formula": "As10Te3", "space_group": "R-3m", "property": "electric field gradients and quadrupole couplings", "method": {"name": "r²SCAN+rVV10", "program": "dft", "known_error": "In our tests on 74 crystals, 83 quadrupole couplings of various elements lay typically 10% from the measured ones, and within 25% four times in five, though small ones can be far off."}, "notes": ["The gradients are for atoms at rest. Vzz is the tensor's principal value of largest size. A coupling is the size of eQVzz/h, for the isotope's tabulated quadrupole moment Q (Stone, IAEA, INDC(NDS)-0833, 2021). A site's number counts its element's sites in the structure's order.", "Spin–orbit coupling is left out, which can move the gradients at and beside Te. In our tests it moved some heavy elements' by next to nothing, and Bi's in Bi₂Se₃ by over half."], "caution": "Some of these results are doubtful; see the notes after them.", "values": {"sites": {"As1": {"Vzz_1e21_V_per_m2": -8.22, "asymmetry": 0.0, "Vzz_axis": "along c", "isotope": "75As", "quadrupole_coupling_size_MHz": 61.8, "highest_NQR_line_MHz": 30.9}, "As2": {"Vzz_1e21_V_per_m2": -7.37, "asymmetry": 0.0, "Vzz_axis": "along c", "isotope": "75As", "quadrupole_coupling_size_MHz": 55.4, "highest_NQR_line_MHz": 27.7}, "As3": {"Vzz_1e21_V_per_m2": -7.14, "asymmetry": 0.0, "Vzz_axis": "along c", "isotope": "75As", "quadrupole_coupling_size_MHz": 53.7, "highest_NQR_line_MHz": 26.9}, "As4": {"Vzz_1e21_V_per_m2": 4.49, "asymmetry": 0.0, "Vzz_axis": "along c", "isotope": "75As", "quadrupole_coupling_size_MHz": 33.7, "highest_NQR_line_MHz": 16.9}, "As5": {"Vzz_1e21_V_per_m2": -7.45, "asymmetry": 0.0, "Vzz_axis": "along c", "isotope": "75As", "quadrupole_coupling_size_MHz": 56.0, "highest_NQR_line_MHz": 28.0}, "Te1": {"Vzz_1e21_V_per_m2": 18.0, "asymmetry": 0.0}, "Te2": {"Vzz_1e21_V_per_m2": 1.75, "asymmetry": 0.0}}}, "structure": {"cell": {"a": 3.863, "c": 72.731}, "sites": [["As", "6c", 0, 0, 0.0876], ["As", "6c", 0, 0, 0.1517], ["As", "6c", 0, 0, 0.2285], ["As", "6c", 0, 0, 0.3069], ["As", "6c", 0, 0, 0.468], ["Te", "3a", 0, 0, 0], ["Te", "6c", 0, 0, 0.3825]], "relaxed_in": "r²SCAN+rVV10", "starting_structure": "a guess, made by putting other elements into another crystal's structure, and relaxing or resizing it with learned potentials"}, "ground_state": {"method": "r²SCAN+rVV10", "program": "dft", "energy_above_hull_meV_per_atom": 42, "magnetic_order": "none"}, "notes_on_the_results": {"notes": ["By Löwdin's projections, As1's p orbital along the axis of Vzz holds 1.19 electrons, and the two across it 1.01 each on average; As2's p orbital along the axis of Vzz holds 1.15 electrons, and the two across it 1.01 each on average; As5's p orbital along the axis of Vzz holds 1.16 electrons, and the two across it 1.01 each on average. These counts move charge from anions to cations, so they compare only between sites with like neighbours, and to about 0.03 electron. In our tests an imbalance of under 0.2 electron followed the gradient poorly.", "At Te1 and Te2, a coarser mesh of k-points may change the gradient by up to a quarter, or by 0.04 × 10²¹ V/m² where it is small."]}, "run_times": {"this_property": ["r²SCAN+rVV10 single point with electric field gradients, 2 runs (13 atoms): 13 s (361 k-points) and 17 s (676 k-points) on 16 vCPUs (AMD EPYC).", "r²SCAN+rVV10 single point (13 atoms, 361 k-points): 17 s on 16 vCPUs (AMD EPYC).", "Together these used 13 vCPU-minutes."]}}